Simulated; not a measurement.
{"formula": "Na2LiHoCl6", "space_group": "R3", "property": "relaxed structure and formation energy", "method": {"name": "r²SCAN+rVV10", "program": "our DFT code"}, "notes": ["A learned potential took the relaxation's first steps, and DFT finished it. No distortion of lower symmetry was looked for, except any that an order of spins or orbitals brings, so the crystal may be unstable against one.", "The hull is built from a list of measured and predicted phases of these elements, in the same method. Most of those were relaxed by a learned potential and then loosely by DFT, which in a few left the potential's cell as it was.", "A label such as Na1 counts that element's sites, in the structure's order.", "The formation energy is relative to bcc Na, bcc Li, hcp Ho (taken without spin, though weak 5d moments would lower that metal by about 20 meV per atom in r²SCAN with 4f frozen) and Cl₂ molecules.", "Our list of phases has no other structure of this formula, so none was compared.", "Ho is calculated as trivalent, with its 4f electrons held in the core, so their moment and levels are left out. Its PAW file is pslibrary's, regenerated with an added f projector that was set by agreement with VASP.", "Holding 4f in the core leaves false steps in formation energy from one lanthanide to the next. The energy above the hull mostly cancels these steps. A frozen 4f shell overstates the lanthanides' contraction. In our r²SCAN tests against measured cells, insulators' volumes were typically 2% too large with Pr or Nd and 1 to 2% too small with Dy to Tm, against 0.5% too large with Y, La or Lu.", "The gap in r²SCAN+rVV10 is usually too narrow, but the 4f levels that are left out, above all Pr's and Tb's, can really lie inside a wide gap, and make the real one narrower still."], "structure": {"cell": {"a": 6.761, "c": 17.984}, "sites": [["Na", "3a", 0, 0, 0], ["Na", "3a", 0, 0, 0.4959], ["Li", "3a", 0, 0, 0.2045], ["Ho", "3a", 0, 0, 0.6973], ["Cl", "9b", 0.0471, 0.346, 0.7745], ["Cl", "9b", 0.0435, 0.6986, 0.273]], "relaxed_in": "r²SCAN+rVV10", "before_relaxation": {"source": "a calculated one from the Alexandria database", "space_group": "R3", "cell": {"a": 6.901, "c": 18.353}, "sites": [["Na", "3a", 0, 0, 0], ["Na", "3a", 0, 0, 0.4939], ["Li", "3a", 0, 0, 0.2097], ["Ho", "3a", 0, 0, 0.697], ["Cl", "9b", 0.0475, 0.3419, 0.7731], ["Cl", "9b", 0.0481, 0.7005, 0.2734]]}}, "values": {"formation_energy_eV_per_atom": -2.358, "energy_above_hull_meV_per_atom": 12, "band_gap_eV": 5.92, "gap_is_direct": false, "least_direct_gap_eV": 6.05, "density_g_per_cm3": 3.01, "volume_Å3_per_atom": 23.73, "magnetic_order_without_4f_moments": "none", "dimensions_of_bonding": 3, "is_polar": true, "nearest_neighbours_Å": {"Li–Cl": 2.52, "Ho–Cl": 2.6, "Na–Cl": 2.72}, "neighbours": {"Na1": "6 Cl (3 at 2.73 and 3 at 2.83 Å) [NaCl₆ octahedron, angles 78 to 105°]", "Na2": "6 Cl (3 at 2.72 and 3 at 2.87 Å) [NaCl₆ octahedron, angles 77 to 108°]", "Li": "6 Cl (3 at 2.52 and 3 at 2.70 Å) [LiCl₆ octahedron, angles 83 to 98°]", "Ho": "6 Cl (3 at 2.60 and 3 at 2.64 Å) [HoCl₆ octahedron, angles 86 to 94°]", "Cl1": "1 Ho at 2.60 Å, 1 Li at 2.70 Å and 2 Na at 2.72 and 2.83 Å", "Cl2": "1 Li at 2.52 Å, 1 Ho at 2.64 Å and 2 Na at 2.73 and 2.87 Å"}, "shortest_distances_of_other_pairs_Å": {"Na–Ho": 3.62, "Na–Li": 3.68}, "lowest_mixture_of_other_formulas": [{"formula": "Na2HoCl5", "space_group": "Pnma", "share_of_atoms": 0.8, "formation_energy_eV_per_atom": -2.431, "structure_is_by_analogy": true}, {"formula": "LiCl", "space_group": "Fm-3m", "share_of_atoms": 0.2, "formation_energy_eV_per_atom": -2.126, "structure_is_from": "the Materials Project"}], "energy_above_that_mixture_meV_per_atom": 12}, "notes_on_the_results": {"notes": ["Through its 6 Cl, Na1 shares a face with 1 Li, edges with 3 Ho, and corners with 6 Na (Na–Cl–Na 123 to 125°) and 3 Li. Through its 6 Cl, Na2 shares a face with 1 Ho, edges with 3 Li, and corners with 6 Na (Na–Cl–Na 123 to 125°) and 3 Ho. Through its 6 Cl, Li shares a face with 1 Na, edges with 3 Na, and corners with 3 Na and 6 Ho. Through its 6 Cl, Ho shares a face with 1 Na, edges with 3 Na, and corners with 3 Na and 6 Li.", "No moments survive from a start with parallel spins.", "The band gap is indirect, from Γ to the zone-boundary point k = (0, 0.5, 1). The least direct gap lies at the zone-boundary point k = (0, 0.5, 1). Here k is in the reciprocal axes of the conventional cell."], "on_the_method": {"known_error": "On compounds with a large volume per atom in our tests, it missed measured formation enthalpies by 0.06 eV per atom and volumes by 1.7% on average. Its competing phases and elements may have used any of our builds. Put on one zero, their energies agreed within 0.13 meV per atom in nine of ten, but about one magnetic run in fifty ended in another state."}}, "run_times": {"relaxation_and_ground_state": ["The learned potential PET-OMat, first guess at the structure, which DFT may not use (10 atoms): 9 s on 4 vCPUs (AMD EPYC).", "Our DFT code, r²SCAN+rVV10 single point, 2 runs (10 atoms): 13 s (196 k-points) and 17 s (50 k-points, spin-polarised) on 4 vCPUs (Intel Xeon).", "Our DFT code, r²SCAN+rVV10 relaxation (10 atoms, 50 k-points, 6 steps): 12 s on 16 vCPUs (Intel Xeon).", "Our DFT code, r²SCAN+rVV10 single point with band energies, 2 runs (10 atoms, 50 k-points): 8 s (bands at 25 k-points) and 15 s (bands at 41 k-points) on 4 vCPUs (Intel Xeon).", "Together these used 7.3 vCPU-minutes."]}}